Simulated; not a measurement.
{"property": "core-level binding energies and their shifts (XPS)", "surface": "amorphous HfO₂ with 6.7 OH per nm²", "species": "AlMe2Cl (chlorodimethylaluminium), adsorbed whole. Its Al is bonded to 1 O of the surface. It accepts 1 hydrogen bond.", "structure_from": "r²SCAN+rVV10 in our DFT code relaxed it, after a search with a learned potential. It's the lowest structure found in which the adsorbate stays whole, and its reactions, which may lead lower, weren't searched for. In that functional it lies at -2.18 eV from the clean slab and the free adsorbate.", "series": ["Core levels after adsorption of the methylaluminium chlorides on amorphous HfO₂ with 6.7 OH per nm², changing the number of Cl", "Core levels after adsorption of compounds of Al on amorphous HfO₂ with 6.7 OH per nm², changing the ligands", "Core levels after adsorption of AlMe2Cl on hydroxylated amorphous oxides, changing the oxide", "Core levels after adsorption of AlMe2Cl on hydroxylated HfO₂, changing its form and face", "Core levels after adsorption of AlMe2Cl on amorphous HfO₂, changing how the surface is ended"], "slab": "The slab was cut from a glass that the learned potential PET-MAD-S 1.6 quenched from the melt, and that r²SCAN+rVV10 relaxed to zero stress. Its lower part is held, and carries three split water molecules. That potential placed the water, and annealed the slab, and r²SCAN+rVV10 then chose among several forms. Here its cell has 63 O, 28 Hf, 20 H, Al, 2 C and Cl in all, on 1.19 nm², which makes 0.84 of the added species per nm². This is one patch of 1.2 nm² of one glass, whose sites differ from each other and from other patches'.", "definition": "A binding energy is the energy that takes one electron out of that atom's core shell, with the other electrons relaxed and the nuclei held, as in the main line of an X-ray photoelectron spectrum (XPS). It counts from the clean face's vacuum level, with the substrate's own lines held where they are on the clean face, as spectra are aligned in practice. A measured spectrum counts from the sample's Fermi level, and so lies several eV lower, so it's the distances between the lines here, the substrate's included, that compare with one. A shift is this line less the other, so that a positive one is a higher binding energy. Its initial-state part is the change in the depth of the shell's Kohn–Sham level without a hole, and its final-state part is the rest, which is negative where the hole is better screened. Satellites, multiplets and vibrations are left out.", "method": "Plane-wave PAW DFT in VASP 6.6.1, in r²SCAN, HSE06 and PBEsol, all on that one structure, with a cutoff of 450 eV, real-space projectors, Gaussian smearing of 0.05 eV, the Γ point, and the Coulomb kernel cut off across the vacuum. The PAW files are O, Hf_sv_GW, H, Al_GW, C and Cl_GW. Each energy is the difference of two self-consistent total energies, with and without the hole (ΔSCF). The hole is spherical and has no spin, and the rest of the core is frozen. The runs have no spin. The electron leaves the slab. Our own classical correction turns the thin slab, with a hole in every cell, into a thick solid with one hole. It treats the hole as a charge in a layered dielectric (after Komsa and Pasquarello, Phys. Rev. Lett. 110, 095505, 2013), whose permittivity is the slab's own answer to a field in r²SCAN. With a hole the bands' fillings are held, with few or no empty bands, so VASP's warnings of too few bands and of their order are expected. The energy is minimised until a step gains under 3 meV, or for at most 16 steps (twice, if those still gain over 30), in PBEsol from the ground state's orbitals, and then in each other functional from the last one's. That aims at the state which grows out of the ground state, though where the hole pulls an empty level down, electrons can drift into it. Charges are Bader's, from critic2, and count the hole's own. They're only a rough guide to a shift, since a hole makes its atom's basin swell, and the border between two atoms of one element moves easily. So a species' gain of Bader electrons overstates what the hole draws from the slab, most of all where its atom is bonded to the surface. A bond here is a distance within about 0.4 Å of the sum of two covalent radii.", "scale": "The calculation gives only differences, so each functional is made to match one measured line of each element, which no shift depends on: Al 2p3/2 at 72.7 eV from the Fermi level in aluminium (as given by Preobrajenski et al., 2021), with HSE06 made to match r²SCAN on AlCl3 gas instead; Cl 2p3/2 at 207.39 eV in HCl gas (as given by Beach, 1985); C 1s at 290.84 eV in CH4 gas (as given by Wang and Chong, 2025); O 1s at 539.9 eV in H2O gas (as given by Ozaki et al., 2016); Hf 4f7/2 at 14.2 eV from the Fermi level in hafnium (as given by the X-Ray Data Booklet), with HSE06 made to match r²SCAN on HfCl4 gas instead. ", "known_errors": "Our lab check was on OH, water and small molecules on oxides, half of them on TiO₂. r²SCAN missed 14 measured shifts between two lines of one element in one sample by 0.30 eV on average, or 11% of their mean size (HSE06 by 0.31 eV and PBEsol by 0.29 eV), and by 1.1 at most, and had the right sign in 14 of the 14 of 0.2 eV or more. It missed 4 distances between lines of unlike elements by 0.34 eV on average, or 0.16% (HSE06 by 0.26 eV and PBEsol by 0.53 eV), and by 0.5 at most. That met our own marks. It had no case like this one, with such a species on this sort of substrate, so these values' errors may be larger. The scale of Al and Hf is set in a metallic crystal, and carries over to other materials less well. On such scales r²SCAN's binding energies of gases were off from measurements by -0.1 to +0.1 eV for Sn, -1.2 to -0.3 eV for Ti, -1.1 to -0.3 eV for Cr, +0.3 to +0.4 eV for Fe and +0.2 to +0.9 eV for Co (at most 0.3%), and no other element was tested. A distance between such a line and another element's has that error too, and shifts between like compounds should be surer. On the molecules by which we chose the PAW files, r²SCAN's shifts differed on average from those of all-electron PySCF, whose whole core relaxes, by 0.15 eV for Al (6%; 6 molecules; 0.09 eV in the final-state part alone), 0.09 eV for Cl (3%; 7 molecules; 0.03 eV in the final-state part alone), 0.05 eV for C (1%; 10 molecules; 0.03 eV in the final-state part alone), 0.03 eV for O (2%; 8 molecules; 0.05 eV in the final-state part alone) and 0.04 eV for Hf (2%; 3 molecules; 0.25 eV in the final-state part alone). In tests on a few insulators and semiconductors, a line moved by 0.03 eV on average and 0.16 at most with the holes twice as far apart, at the same coverage (21 holes, in PBEsol); by 0.03 eV on average and 0.10 at most with a thicker slab (9 holes, in PBEsol); by 0.01 eV on average and 0.08 at most with a finer k-mesh (15 holes, in PBEsol); by 0.03 eV on average and 0.13 at most with a cutoff of 600 eV and exact projectors (9 holes, in r²SCAN). Between our thin slabs of one compound, the distance of the substrate's own lines from each other varies by up to about 0.4 eV (0.7 in SrTiO₃). No shift of a surface species from a free molecule was checked against measurements, and such a one also has the error of the face's vacuum level. The lines are for this coverage, and include the field of the species in the other cells. In three PBEsol tests outside metals, a quarter of the coverage moved a line by 0.14 to 0.37 eV, or 14 to 27% of the species' change to the vacuum level. A line also depends on its structure: bonds 0.02 Å shorter moved one molecule's Hf 4f by 0.22 eV.", "substrate": {"about": "Its own lines are of a hole on one atom near the clean slab's middle, which is only 6 Å under its outermost atoms, moved by their initial-state shifts to the mean of that element's atoms there.", "binding_energy_eV": {"Hf 4f7/2": {"r²SCAN": 20.53, "HSE06": 20.5, "PBEsol": 20.19}, "O 1s": {"r²SCAN": 534.35, "HSE06": 534.35, "PBEsol": 534.51}}, "standard_deviation_of_those_atoms'_levels_in_r²SCAN_eV": {"Hf": 0.2, "O": 0.3}, "electronic_permittivity_in_the_slab's_middle_in_r²SCAN": 4.4, "change_of_the_vacuum_level_from_the_clean_face's_in_r²SCAN_eV": 0.87}, "lines": [{"line": "Al 2p3/2", "atom": "Al1", "which_is": "Al in AlMe2Cl, bonded to 2 C and Cl, and to O of the surface", "atoms_like_it_with_itself": 1, "bond_lengths_ang": {"C": [1.95, 1.96], "Cl": [2.26], "surface O": [1.83]}, "height_over_the_clean_face's_outermost_heavy_atom_ang": 0.4, "binding_energy_eV": {"r²SCAN": 77.48, "HSE06": 77.43, "PBEsol": 77.34}, "shifts": [{"from": "free AlMe2Cl's Al bonded to 2 C and Cl", "eV": {"r²SCAN": -2.98, "HSE06": -3.0, "PBEsol": -3.02}, "initial-state_part_in_r²SCAN_eV": -1.82, "final-state_part_in_r²SCAN_eV": -1.16}], "in_r²SCAN": {"bader_charge_without_and_with_the_hole_e": [2.34, 2.48], "species'_gain_of_bader_electrons_with_the_hole": 0.16, "correction_for_the_hole's_images_already_included_eV": 3.0}}, {"line": "Cl 2p3/2", "atom": "Cl2", "which_is": "Cl in AlMe2Cl, bonded to Al", "atoms_like_it_with_itself": 1, "bond_lengths_ang": {"Al": [2.26]}, "hydrogen_bonds": ["accepted from O, 2.15 Å from the H"], "height_over_the_clean_face's_outermost_heavy_atom_ang": 0.5, "binding_energy_eV": {"r²SCAN": 203.16, "HSE06": 203.13, "PBEsol": 203.17}, "shifts": [{"from": "free AlMe2Cl's Cl bonded to Al", "eV": {"r²SCAN": -2.2, "HSE06": -2.2, "PBEsol": -2.2}, "initial-state_part_in_r²SCAN_eV": -0.97, "final-state_part_in_r²SCAN_eV": -1.23}], "in_r²SCAN": {"bader_charge_without_and_with_the_hole_e": [-0.83, -0.01], "species'_gain_of_bader_electrons_with_the_hole": 0.11, "correction_for_the_hole's_images_already_included_eV": 2.98}}, {"line": "C 1s", "atom": "C3", "which_is": "C in AlMe2Cl, bonded to 3 H and Al", "atoms_like_it_with_itself": 1, "bond_lengths_ang": {"H": [1.09, 1.09, 1.1], "Al": [1.95]}, "height_over_the_clean_face's_outermost_heavy_atom_ang": 1.9, "binding_energy_eV": {"r²SCAN": 287.45, "HSE06": 287.49, "PBEsol": 287.53}, "shifts": [{"from": "free AlMe2Cl's C bonded to 3 H and Al", "eV": {"r²SCAN": -2.46, "HSE06": -2.45, "PBEsol": -2.46}, "initial-state_part_in_r²SCAN_eV": -1.63, "final-state_part_in_r²SCAN_eV": -0.83}], "in_r²SCAN": {"bader_charge_without_and_with_the_hole_e": [-0.71, -1.35], "species'_gain_of_bader_electrons_with_the_hole": 0.07, "correction_for_the_hole's_images_already_included_eV": 3.22}}, {"line": "C 1s", "atom": "C4", "which_is": "C in AlMe2Cl, bonded to 3 H and Al", "atoms_like_it_with_itself": 1, "bond_lengths_ang": {"H": [1.09, 1.1, 1.1], "Al": [1.96]}, "height_over_the_clean_face's_outermost_heavy_atom_ang": -0.1, "binding_energy_eV": {"r²SCAN": 287.54, "HSE06": 287.59, "PBEsol": 287.58}, "shifts": [{"from": "free AlMe2Cl's C bonded to 3 H and Al", "eV": {"r²SCAN": -2.37, "HSE06": -2.36, "PBEsol": -2.41}, "initial-state_part_in_r²SCAN_eV": -1.22, "final-state_part_in_r²SCAN_eV": -1.15}], "in_r²SCAN": {"bader_charge_without_and_with_the_hole_e": [-0.67, -1.33], "species'_gain_of_bader_electrons_with_the_hole": 0.08, "correction_for_the_hole's_images_already_included_eV": 2.92}}, {"line": "O 1s", "atom": "O5", "which_is": "surface O bonded to H and Hf, and to Al of the species", "atoms_like_it_with_itself": 1, "bond_lengths_ang": {"H": [1.0], "Hf": [2.09], "species Al": [1.83]}, "hydrogen_bonds": ["donated to O, 1.72 Å from the H"], "height_over_the_clean_face's_outermost_heavy_atom_ang": -1.1, "binding_energy_eV": {"r²SCAN": 536.17, "HSE06": 536.15, "PBEsol": 536.14}, "shifts": [{"from": "the substrate's own line", "eV": {"r²SCAN": 1.82, "HSE06": 1.8, "PBEsol": 1.62}, "initial-state_part_in_r²SCAN_eV": 0.72, "final-state_part_in_r²SCAN_eV": 1.1}], "in_r²SCAN": {"bader_charge_without_and_with_the_hole_e": [-1.56, -0.95], "correction_for_the_hole's_images_already_included_eV": 2.76}}], "agreement_of_the_functionals": {"shifts_whose_sign_they_agree_on": 5, "shifts_whose_sign_they_disagree_on": 0, "their_mean_span": "0.06 eV, or 3% of the shifts' mean size"}, "clean_face's_top_atoms'_binding_energies_in_r²SCAN_eV": ["O bonded to H and 2 Hf, 2.6 Å deep: 535.39", "O bonded to H and 2 Hf, 1.3 Å deep: 536.52", "O bonded to H and Hf, 1.5 Å deep: 535.20", "O bonded to 3 Hf, 3.4 Å deep: 534.43", "O bonded to 4 Hf, 3.5 Å deep: 533.94", "O bonded to 4 Hf, 3.2 Å deep: 534.44"], "structure": {"about": "In Å, with z along the outward normal. The atoms with lines are numbered, and the rest of the species and the slab's nearest atoms follow.", "cell_ang": [[11.045, 0.0, 0.0], [-0.301, 10.819, 0.0], [0.0, 0.0, 26.0]], "atoms": ["Al1 0.00 0.00 0.00", "Cl2 -2.06 0.92 0.15", "C3 0.28 -1.14 1.56", "C4 1.35 1.35 -0.44", "O5 -0.35 -1.07 -1.45", "H 1.01 2.21 -1.02", "H 2.21 0.93 -0.97", "H 1.75 1.77 0.49", "H 0.29 -0.57 2.49", "H 1.25 -1.66 1.50", "H -0.48 -1.92 1.67", "H -1.08 -1.68 -1.13", "Hf -0.04 -1.34 -3.49", "H -1.49 2.26 -1.44", "O -1.74 -2.50 -3.12", "H -2.64 -1.76 0.15", "O -1.33 2.96 -2.10", "O -2.42 -2.49 -0.44", "O 2.04 2.56 -3.52", "Hf 0.02 3.01 -3.69", "O 1.98 -1.13 -3.26", "O 4.47 0.68 -3.00", "H -4.41 -0.80 -0.97", "O 0.32 0.75 -3.92", "Hf 2.61 0.65 -4.09", "H -1.84 -2.94 -4.04", "O 0.74 -3.23 -4.06"]}, "run_times": ["the ground state of a slab in VASP, in PBEsol and then r²SCAN and then HSE06, with its answer to a field (115 atoms): 2,568 s on 16 vCPUs (Intel Xeon).", "a core hole of a slab in VASP, in PBEsol and then r²SCAN and then HSE06, 5 runs (115 atoms): 1,102 to 1,801 s each on 16 vCPUs (AMD EPYC, Intel Xeon)."]}